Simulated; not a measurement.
{"formula": "MgGa2S4", "space_group": "I-4", "property": "band gap under pressure", "method": {"name": "r²SCAN, from cells of slightly less and more volume with the shape and atoms relaxed, at 0 K", "program": "dft", "known_error": "In our tests of r²SCAN on nine mostly stiff crystals without moments, the gap's dE/d ln V was on average 1.0 eV from the measured one and its dE/dP 7 meV per GPa, though a soft crystal's error per GPa can be many times that."}, "notes": ["The remaining notes are on the crystal's structure and ground state.", "The gap in r²SCAN is typically 20 to 30% too narrow, by our tests."], "values": {"gap_slope_with_pressure_meV_per_GPa": 88.3, "gap_slope_with_log_volume_eV": -3.88, "least_direct_gap_slope_with_log_volume_eV": -3.88, "hydrostatic_bulk_modulus_GPa": 43.9}, "structure": {"cell": {"a": 5.519, "c": 10.216}, "sites": [["Mg", "2a", 0, 0, 0], ["Ga", "2b", 0, 0, 0.5], ["Ga", "2c", 0, 0.5, 0.25], ["S", "8g", 0.2345, 0.239, 0.3682]], "relaxed_in": "r²SCAN", "starting_structure": "a calculated one from the Alexandria database"}, "ground_state": {"method": "r²SCAN", "program": "dft", "energy_above_hull_meV_per_atom": 6, "band_gap_eV": 3.36, "magnetic_order": "none"}, "notes_on_the_results": {"notes": ["With 2% less and more volume (steps of 0.02 in ln V), and the shape and atoms relaxed, the pressure changes by +0.91 and −0.85 GPa, which is a bulk modulus of 43.9 GPa. Each 1% of volume changes a by 0.38% and c by 0.25%.", "The r²SCAN gap changes by +76 meV when squeezed and by −79 meV when stretched, so dE/d ln V is −3.88 eV and dE/dP is 88.3 meV per GPa.", "The gap stays direct, so the least direct gap has nearly the same slope.", "The remaining notes are on the crystal's structure and ground state.", "The crystal lies 6 meV per atom above another structure of this formula, one from the Materials Project in space group C2/c."]}, "run_times": {"this_property": ["r²SCAN relaxation in a fixed cell, 5 runs (7 atoms, 245 k-points): from 5 s (1 step) to 14 s (4 steps) on 16 vCPUs (Intel Xeon), summing to 46 s.", "r²SCAN single point with band energies, 3 runs (7 atoms, bands at 24 k-points): from 7 s (75 k-points) to 9 s (4×4×4 k-mesh) on 4 vCPUs, summing to 24 s.", "Together these used 14 vCPU-minutes."]}}